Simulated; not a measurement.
{"formula": "Ge5F12", "space_group": "P2_1/c", "property": "lattice thermal conductivity", "of": {"temperature_K": 600}, "method": {"name": "the phonons' Boltzmann equation with three-phonon, four-phonon and isotope scattering, and wave-like tunnelling between branches, on forces from r²SCAN+rVV10", "program": "The DFT code, phono3py 4.13 and FourPhonon 1.3, with our own scripts for the force constants", "known_error": "In our tests near 300 K, some in PBEsol, crystals that were too anharmonic for this method or had imaginary modes came out at 0.3 to 4 times the measured value."}, "notes": ["An element's sites are numbered in the order in which the structure lists them.", "Wavevectors q are in the reciprocal axes of the conventional cell.", "The remaining notes are on the crystal's structure and ground state.", "The gap of a halide in r²SCAN+rVV10 is typically 25 to 35% too narrow, by our tests."], "caution": "Some of these results are doubtful; see the notes after them.", "values": {"conductivity_W_per_m_K": null}, "structure": {"cell": {"a": 8.325, "b": 7.559, "c": 7.678, "beta": 93.79}, "sites": [["Ge", "2a", 0, 0, 0], ["Ge", "4e", 0.2014, 0.0624, 0.62], ["Ge", "4e", 0.3981, 0.6368, 0.6718], ["F", "4e", 0.0471, 0.1343, 0.1836], ["F", "4e", 0.1394, 0.6661, 0.5887], ["F", "4e", 0.1654, 0.1035, 0.8895], ["F", "4e", 0.3347, 0.5617, 0.8809], ["F", "4e", 0.3482, 0.6204, 0.2339], ["F", "4e", 0.3744, 0.2113, 0.6608]], "relaxed_in": "r²SCAN+rVV10", "starting_structure": "a measured one from the Crystallography Open Database"}, "ground_state": {"method": "r²SCAN+rVV10", "program": "dft", "energy_above_hull_meV_per_atom": 6, "magnetic_order": "none"}, "notes_on_the_results": {"notes": ["The conductivity isn't settled, since at 600 K the calculated widths of its phonons are on average 33.5% of their frequencies, counting none as over 100%, and we trust this perturbation theory only up to 8%. Without four-phonon scattering, whose calculated rates are unsure once they are so high, the mean width would be 16.8%. The fitted force constants give no imaginary phonon.", "The solution itself came to 0.76 W/(m K), as a mean over directions. That and the figures below may be far off, and count as no values. In our tests, crystals that were too anharmonic mostly came out at 0.4 to 0.9 times their measured conductivities, but CuI at 4 times. The force constants were fitted to the forces in 70 randomly displaced supercells, with Born charges found by perturbation theory with r²SCAN.", "By direction, the solution came to 0.84 W/(m K) along a, 0.73 along b and 0.72 along c.", "The heat capacity is 2.79 MJ/(m³ K). In displacements as large as classical thermal motion's, the cubic forces are 26% of the harmonic ones. The strongest bonds set that figure, which says little of a loosely held atom. Over all the modes, most of which carry little heat, the phonons' widths are on average 33.5% of their frequencies, and would be 16.8% without four-phonon scattering. Four-phonon collisions make 41% of the scattering of those that carry the heat.", "Half of the heat is carried by phonons below 32 cm⁻¹, and nine tenths below 415, in a spectrum that reaches 691 and whose widest gap runs from 630 to 676. Half is carried by free paths of over 0.87 nm, in modes that hold 0.61% of the heat capacity. Half is carried by phonons that are faster than 1.7 km/s, and half by those that live longer than 0.47 ps. These medians follow whichever modes still carry the heat, so more scattering can raise them.", "By frequency, in steps of 100 cm⁻¹ from zero, the shares of the heat are 67, 9, 5, 7, 3 and 7%, with 1% above 600. By branch, counted from the lowest at each wavevector, the first 6 carry 21, 24, 13, 1, 1 and 0%, and the other 96 together 41%.", "These are the 8 modes with the largest shares of the heat on this mesh of 175 wavevectors, each with its number of equivalent wavevectors, its frequency, speed and lifetime, and their joint share: branch 2 at q = (0, 0, 1/5), ×2, 16 cm⁻¹, 2.7 km/s, 2.4 ps, 4.3%; branch 2 at q = (1/5, 0, 0), ×2, 16 cm⁻¹, 2.5 km/s, 3.2 ps, 4.3%; branch 2 at q = (0, 1/7, 0), ×2, 14 cm⁻¹, 2.1 km/s, 4.6 ps, 3.3%; branch 3 at q = (0, 1/7, 0), ×2, 20 cm⁻¹, 3.2 km/s, 2.0 ps, 3.2%; branch 1 at q = (1/5, 0, −1/5), ×2, 21 cm⁻¹, 2.7 km/s, 1.8 ps, 2.6%; branch 1 at q = (1/5, 0, 0), ×2, 16 cm⁻¹, 1.9 km/s, 3.0 ps, 2.4%; branch 2 at q = (1/5, 1/7, 0), ×4, 22 cm⁻¹, 2.1 km/s, 1.4 ps, 2.3%; branch 3 at q = (0, 0, 1/5), ×2, 24 cm⁻¹, 2.7 km/s, 1.2 ps, 2.2%. The modes nearest Γ also stand for the longer waves that the mesh misses, so their shares, and those of the lowest frequencies, depend on the mesh. The four-phonon rates are sampled at random, so the lifetime and share of a mode that is scattered mostly that way can be far off.", "It would be 10% higher without four-phonon scattering, the same with one isotope of each element, and the same by relaxation times. Tunnelling between modes gives 89% of it, or 0.67 W/(m K), which is left out of the shares of the heat above. In grains of 100 nm, whose walls scatter every phonon, it is 0.76 W/(m K), or 100% as much. Of the heat in those grains, tunnelling aside, half is carried below 33 cm⁻¹ and nine tenths below 420, and the lowest three branches carry 56%. With the bulk crystal's tunnelling, the conductivity within such a grain is 0.83 W/(m K) along a, 0.72 along b and 0.72 along c. Tunnelling isn't calculated again for the mean values without four-phonon scattering, with one isotope of each element and in grains, but is held at 0.67 W/(m K).", "By the fitted force constants, the lowest optical mode at Γ is 48 cm⁻¹, with 83% of its kinetic energy on F (36% on F2 and 32% on F1) and 17% on Ge (11% on Ge2); and the lowest mode of the waves that double the cell, at q = (1/2, 1/2, 0), is 27 cm⁻¹, with 70% of its kinetic energy on Ge (42% on Ge2 and 17% on Ge3) and 30% on F (10% on F6). Under 40 cm⁻¹ the fit can be off by tens of cm⁻¹, and can hide a weak instability.", "At 600 K its phonons are strongly damped. Heat then also shifts their frequencies, which is left out, and can change the value by a third or more.", "A separate calculation of its harmonic spectrum, by frozen waves, found no imaginary mode at its own wavevectors.", "The remaining notes are on the crystal's structure and ground state.", "Its volume ends 6% smaller than in the measured structure from which it began, which is beyond the usual error."]}, "run_times": {"this_property": ["Drawing of randomly displaced supercells: 4 s on 4 vCPUs (AMD EPYC).", "r²SCAN+rVV10 single point, 74 runs: from 9 s (102 atoms, 2 k-points) to 52 s (170 atoms, 4 k-points) on 16 vCPUs, summing to 29 min.", "r²SCAN DFPT permittivity and Born charges with their ground state (34 atoms, 3×3×3 k-mesh, further k-points of its own for the field's response): 26 s on 16 vCPUs (AMD EPYC).", "phono3py and FourPhonon, phonon Boltzmann transport with three-phonon scattering and randomly sampled four-phonon processes, after a fit of force constants to given forces (34 atoms, 175 three-phonon q-points): 13 min on 16 vCPUs (AMD EPYC).", "Together these used 11 vCPU-hours."]}}